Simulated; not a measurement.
{"material": "Os(0001) on BeO(11−20) (wurtzite structure)", "family": "metal films on oxides and halides", "design": {"metal": "Os(0001)", "substrate": "BeO(11-20)"}, "interface": "Os(0001) on BeO(11−20) (wurtzite structure)", "metal_structure": "hcp", "model": "A clean film on a clean face, at 0 K. It is strained to a common cell with at least six of its atoms to a layer, and never to a smaller one or a multiple of that, even where the two lattices match, so it usually meets the face at many different sites. The work of adhesion is the work to part them, or twice the metal's surface energy if that is less. The contact angle follows from it by the Young–Dupré equation.", "method": "r²SCAN+rVV10 with PAW at 450 eV, in the DFT code. The learned potential PET-MAD searched for the face's reconstruction and the film's placing, and DFT relaxed the lowest that it found, with the ceramic's lower half held and the film's outer layers rigid. There is no dipole correction. Each material's crystal and surface energy, and an insulator's band edges, were calculated once beforehand, and aren't among this design's timed runs.", "check_against_measurements": {"summary": "The work of adhesion was compared with published wetting, mostly read at second hand (Harding 1970, Ogino 1973, Li 1992, Gladkikh 2015, and others). Nearly all is of liquid drops, whose works were divided by 0.78, the median ratio of the liquids' measured tensions to the calculated surface energies. On 46 pairs, changes were 0.73 J/m² off, against 0.84 for predicting none, but changes of substrate alone were no better than predicting none, and Fe, Co and Ni on silica came out about 1 J/m² too low. So the least change is supported only for a change of metal. A single contact angle, fitted to all pairs, does better, at 0.60. Pairs that reacted in the laboratory were left out, though some are allowed here, such as Ti on MgO. The angle was not scored, and the height and the barrier are unchecked. Three pairs that were found later, on Y₂O₃ and BaTiO₃, were missed by 0.4 to 0.6 J/m², and leave those figures nearly as they are. Only 16 of the listed crystals were compared, so the rest are unchecked, as are films of Sb, Bi and compounds.", "properties": {"work of adhesion": {"bar": "missed, with an error in a change of 0.73 J/m² where at most 0.45 was allowed, and 73% of signs right where 80% were needed", "least_change_taken_as_resolved": "0.8 J/m²"}}, "failed": {"a work of adhesion's change between two substrates": "an error in a change of 0.68 J/m², against a bar of 0.45 and 0.60 for predicting no change"}}, "work_of_adhesion_J_per_m2": 1.09, "work_to_part_J_per_m2": 1.09, "work_to_part_before_sides_relax_J_per_m2": 1.71, "work_to_part_by_PET_MAD_J_per_m2": 0.72, "contact_angle_degrees": 134, "metal_surface_energy_J_per_m2": 3.64, "ceramic_surface_energy_mean_of_both_faces_J_per_m2": 1.84, "first_layer_above_highest_ceramic_atom_angstrom": 2.21, "first_layer_to_nearest_ceramic_atom": {"Os–Be": {"least_angstrom": 2.41, "mean_angstrom": 2.64}, "Os–O": {"least_angstrom": 2.19, "mean_angstrom": 2.55}}, "area_angstrom2": 40.6, "film_principal_strains": [0.0652, -0.016], "angle_as_laid_between_film_shortest_in_plane_bond_and_face_shortest_repeat_degrees": 0.0, "k_mesh": [6, 3, 1], "electron_barrier_with_HSE06_edges_eV": 5.34, "ceramic_HSE06_gap_on_its_mesh_eV": 9.63, "barrier_range_over_the_middle_atoms_eV": 0.29, "barrier_definition": "The bulk's HSE06 conduction edge, lined up on the electrostatic potential at the slab's middle atoms, less the slab's r²SCAN+rVV10 Fermi level. The range is the span of those atoms' line-ups. That span is between single sites of a thin, relaxed slab, and isn't the mean's error. In 101 test designs the innermost atoms alone moved the mean by at most about 0.25 eV.", "bulk_HSE06_and_r2SCAN_edges_seconds_on_16_CPUs": 11, "structure_relaxed_by_PET_MAD": {"cell_angstrom": [[-4.653, 0.0, 0.0], [0.0, -8.725, 0.0], [0.0, 0.0, 27.648]], "elements": ["Be", "Be", "O", "O", "Be", "Be", "O", "O", "Be", "Be", "Be", "Be", "O", "O", "O", "O", "Be", "Be", "O", "O", "Be", "Be", "O", "O", "Be", "Be", "Be", "Be", "O", "O", "O", "O", "Be", "Be", "Be", "Be", "O", "O", "O", "O", "Be", "Be", "O", "O", "Be", "Be", "O", "O", "Be", "Be", "Be", "Be", "O", "O", "O", "O", "Os", "Os", "Os", "Os", "Os", "Os", "Os", "Os", "Os", "Os", "Os", "Os", "Os", "Os", "Os", "Os", "Os", "Os", "Os", "Os", "Os", "Os", "Os", "Os"], "positions_angstrom": [[-1.718, -2.292, 5.68], [-1.718, -6.655, 5.68], [-1.571, -3.795, 5.5], [-1.571, -8.158, 5.5], [-2.934, -0.111, 5.682], [-2.934, -4.474, 5.682], [-3.082, -1.614, 5.502], [-3.082, -5.976, 5.502], [-0.76, -0.0, 6.768], [-0.76, -4.362, 6.768], [-3.893, -2.181, 6.768], [-3.893, -6.544, 6.768], [-0.779, -1.648, 6.8], [-0.779, -6.011, 6.8], [-3.874, -3.83, 6.801], [-3.874, -8.192, 6.801], [-1.554, -2.189, 8.177], [-1.554, -6.552, 8.177], [-1.545, -3.835, 8.163], [-1.545, -8.197, 8.163], [-3.098, -0.008, 8.178], [-3.098, -4.371, 8.178], [-3.108, -1.654, 8.164], [-3.108, -6.016, 8.164], [-0.776, -0.005, 9.509], [-0.776, -4.368, 9.509], [-3.878, -2.186, 9.509], [-3.878, -6.549, 9.509], [-0.776, -1.653, 9.509], [-0.776, -6.015, 9.509], [-3.878, -3.834, 9.509], [-3.878, -8.196, 9.509], [-3.099, -0.008, 10.833], [-3.096, -4.37, 10.836], [-1.56, -2.195, 10.823], [-1.551, -6.544, 10.837], [-3.111, -1.655, 10.873], [-3.102, -6.01, 10.861], [-1.543, -3.836, 10.874], [-1.55, -8.189, 10.866], [-3.917, -2.192, 12.209], [-3.882, -6.555, 12.196], [-3.868, -3.834, 12.239], [-3.884, -8.182, 12.208], [-0.75, -0.017, 12.183], [-0.749, -4.353, 12.235], [-0.785, -1.637, 12.196], [-0.763, -6.002, 12.237], [-3.058, -0.0, 13.467], [-2.991, -4.45, 13.452], [-1.685, -2.166, 13.395], [-1.585, -6.64, 13.466], [-3.139, -1.567, 13.497], [-3.055, -6.052, 13.497], [-1.572, -3.714, 13.509], [-1.546, -8.221, 13.496], [-1.159, -2.947, 15.728], [-3.468, -1.396, 15.656], [-1.154, -5.676, 15.851], [-3.531, -4.248, 15.881], [-1.188, -8.53, 15.659], [-3.492, -7.026, 15.711], [-1.908, -4.213, 17.909], [-4.257, -2.718, 17.835], [-1.927, -7.186, 17.814], [-4.237, -5.731, 17.895], [-1.918, -1.324, 17.754], [-4.248, -8.598, 17.746], [-1.166, -2.78, 19.992], [-3.493, -1.326, 19.992], [-1.166, -5.689, 19.992], [-3.493, -4.234, 19.992], [-1.166, -8.597, 19.992], [-3.493, -7.143, 19.992], [-1.942, -4.234, 22.148], [-4.268, -2.78, 22.148], [-1.942, -7.143, 22.148], [-4.268, -5.689, 22.148], [-1.942, -1.326, 22.148], [-4.268, -8.597, 22.148]]}, "structure_relaxed_by_DFT": {"cell_angstrom": [[-4.653, 0.0, 0.0], [0.0, -8.725, 0.0], [0.0, 0.0, 27.648]], "elements": ["Be", "Be", "O", "O", "Be", "Be", "O", "O", "Be", "Be", "Be", "Be", "O", "O", "O", "O", "Be", "Be", "O", "O", "Be", "Be", "O", "O", "Be", "Be", "Be", "Be", "O", "O", "O", "O", "Be", "Be", "Be", "Be", "O", "O", "O", "O", "Be", "Be", "O", "O", "Be", "Be", "O", "O", "Be", "Be", "Be", "Be", "O", "O", "O", "O", "Os", "Os", "Os", "Os", "Os", "Os", "Os", "Os", "Os", "Os", "Os", "Os", "Os", "Os", "Os", "Os", "Os", "Os", "Os", "Os", "Os", "Os", "Os", "Os"], "positions_angstrom": [[-1.718, -2.292, 5.68], [-1.718, -6.655, 5.68], [-1.571, -3.795, 5.5], [-1.571, -8.158, 5.5], [-2.934, -0.111, 5.682], [-2.934, -4.474, 5.682], [-3.082, -1.614, 5.502], [-3.082, -5.976, 5.502], [-0.76, 0.0, 6.768], [-0.76, -4.362, 6.768], [-3.893, -2.181, 6.768], [-3.893, -6.544, 6.768], [-0.779, -1.648, 6.8], [-0.779, -6.011, 6.8], [-3.874, -3.83, 6.801], [-3.874, -8.192, 6.801], [-1.554, -2.189, 8.177], [-1.554, -6.552, 8.177], [-1.545, -3.835, 8.163], [-1.545, -8.197, 8.163], [-3.098, -0.008, 8.178], [-3.098, -4.371, 8.178], [-3.108, -1.654, 8.164], [-3.108, -6.016, 8.164], [-0.776, -0.005, 9.509], [-0.776, -4.368, 9.509], [-3.878, -2.186, 9.509], [-3.878, -6.549, 9.509], [-0.776, -1.653, 9.509], [-0.776, -6.015, 9.509], [-3.878, -3.834, 9.509], [-3.878, -8.196, 9.509], [-3.098, -0.01, 10.843], [-3.099, -4.368, 10.858], [-1.561, -2.199, 10.835], [-1.552, -6.539, 10.856], [-3.111, -1.66, 10.862], [-3.102, -6.012, 10.845], [-1.545, -3.839, 10.858], [-1.55, -8.192, 10.852], [-3.92, -2.202, 12.222], [-3.88, -6.554, 12.195], [-3.874, -3.841, 12.231], [-3.886, -8.187, 12.187], [-0.752, -0.017, 12.184], [-0.755, -4.356, 12.248], [-0.786, -1.638, 12.181], [-0.762, -6.009, 12.225], [-3.058, 0.009, 13.454], [-3.03, -4.452, 13.512], [-1.686, -2.162, 13.388], [-1.563, -6.638, 13.486], [-3.141, -1.552, 13.486], [-3.042, -6.085, 13.464], [-1.599, -3.702, 13.472], [-1.546, -8.227, 13.484], [-1.164, -2.956, 15.701], [-3.491, -1.431, 15.647], [-1.14, -5.644, 15.802], [-3.547, -4.238, 15.852], [-1.197, -8.506, 15.64], [-3.5, -6.958, 15.665], [-1.92, -4.225, 17.862], [-4.255, -2.715, 17.797], [-1.935, -7.16, 17.769], [-4.246, -5.716, 17.84], [-1.936, -1.308, 17.725], [-4.258, -8.591, 17.703], [-1.176, -2.772, 19.896], [-3.503, -1.318, 19.896], [-1.176, -5.681, 19.896], [-3.503, -4.226, 19.896], [-1.176, -8.589, 19.896], [-3.503, -7.135, 19.896], [-1.952, -4.226, 22.051], [-4.278, -2.772, 22.051], [-1.952, -7.135, 22.051], [-4.278, -5.681, 22.051], [-1.952, -1.318, 22.051], [-4.278, -8.589, 22.051]]}, "run_times": ["search of a film's placings with PET-MAD (80 atoms): 91 s on 16 vCPUs (AMD EPYC).", "r²SCAN+rVV10 relaxation of a slab, 5 runs (24 to 80 atoms): 23 to 171 s each on 16 vCPUs (AMD EPYC, Intel Xeon).", "r²SCAN+rVV10 levels of a slab (80 atoms): 114 s on 16 vCPUs (Intel Xeon)."]}